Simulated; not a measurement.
{"material": "amorphous Hf₀.₅Si₀.₅O₁.₇₁N₀.₁₉ on 4H-SiC", "family": "amorphous insulators on GaN and silicon carbide", "design": {"channel": "4H-SiC", "host": "Hf", "guest": "Si", "share": 0.5, "nitrogen": 0.1}, "what": "one cell of amorphous Hf₀.₅Si₀.₅O₁.₇₁N₀.₁₉", "formula": "Hf19N8O64Si19", "method": "Quenched from the melt with the learned potential PET-MAD, which also gave the vibrations, and relaxed with its cell in r²SCAN (our DFT code). The gap with vibrations is from one snapshot, so its difference from the gap at rest is noisy. A gap is at Γ. It passes over one filled level for every 20 anions, and up to as many empty ones that are spread over fewer than ten atoms. The optical permittivity is from r²SCAN in VASP.", "check_against_measurements": {"summary": "Barriers for holes were compared with 18 photoemission values from three groups, mostly of simple oxides on GaN. A change of insulator within one group's values was 0.63 eV off, against 1.03 eV for predicting no change, but among the metal oxides alone it was hardly better than predicting no change. Barriers for electrons failed the same check (1.6 eV off, no better than no change), and oxynitrides, the interface's own dipole and the other properties are unchecked.", "properties": {"barrier for holes": {"bar": "missed, with an error in a change of 0.63 eV, where 0.5 was allowed and predicting no change gives 1.03", "least_change_taken_as_resolved": "0.65 eV"}}, "failed": {"barrier for electrons": "an error in a change of 1.63 eV, against a bar of 0.50 and 1.60 for predicting no change"}}, "known_limit": "Against 12 measured cases on GaN and SiC, ten of this method's conduction edges were within about 0.8 eV, as often high as low. MgO's was about 3 eV too low, and that of an oxide of Al and Ti 1.5 eV too high. So a change in the barrier for electrons between insulators was no better than predicting none.", "caveats": ["By our own rule, a cell is partly crystallised if its cations' strongest Bragg peak is over half a perfect crystal's. Glassy ones have 0.15 to 0.4 of it, and some lie between.", "The hybrid's gaps of these glasses can miss those of real films by about 2 eV either way. Silica's is 9.9 eV against a measured 8.9 (Afanas'ev and Stesmans, 2000), and MgO's barriers on GaN are 2.3 eV for holes and 0.1 for electrons, against a measured 1.2 and 2.8 (Supardan and colleagues, 2019)."], "quench_ps": 14.1, "partly_crystallised": false, "density_g_cm3": 5.221, "optical_permittivity_zz": 3.108, "gap_ev": {"r2scan": 4.062, "hse06": 5.063, "dielectric_dependent_pbe0": 6.468, "dielectric_dependent_pbe0_with_vibrations": 6.004}, "cations": {"Hf": {"anions_around": 5.842, "median_bond_angstrom": 2.096}, "Si": {"anions_around": 4.0, "median_bond_angstrom": 1.646}}, "largest_force_left_ev_angstrom": 0.023, "structure_from_learned_potential": {"lattice_angstrom": [[11.721, 0.0, 0.0], [0.0, 11.721, 0.0], [0.0, 0.0, 11.721]], "sites_fractional": [["O", 0.9159, 0.899, 0.2883], ["O", 0.7938, 0.4833, 0.0779], ["O", 0.2571, 0.0176, 0.2544], ["O", 0.6685, 0.1123, 0.0721], ["O", 0.1456, 0.8481, 0.3129], ["Hf", 0.3141, 0.8612, 0.3213], ["O", 0.2671, 0.9191, 0.0487], ["O", 0.8156, 0.9233, 0.6956], ["O", 0.8028, 0.5147, 0.565], ["Si", 0.3694, 0.3658, 0.1712], ["N", 0.7724, 0.9613, 0.9143], ["Hf", 0.8971, 0.5803, 0.1608], ["O", 0.5682, 0.6448, 0.1893], ["O", 0.616, 0.959, 0.5024], ["Si", 0.6847, 0.4412, 0.5648], ["O", 0.5197, 0.9328, 0.6983], ["Hf", 0.2972, 0.1167, 0.0837], ["Si", 0.494, 0.5933, 0.0746], ["Hf", 0.0139, 0.7207, 0.6727], ["Si", 0.155, 0.2875, 0.2611], ["Hf", 0.9384, 0.9948, 0.85], ["O", 0.52, 0.1704, 0.751], ["O", 0.5495, 0.3878, 0.8021], ["Hf", 0.5745, 0.1618, 0.2072], ["O", 0.4359, 0.7064, 0.0219], ["O", 0.0124, 0.4372, 0.4555], ["O", 0.5093, 0.7446, 0.3926], ["O", 0.8855, 0.2856, 0.0741], ["O", 0.2696, 0.9825, 0.7173], ["O", 0.4422, 0.8486, 0.2064], ["O", 0.5651, 0.5255, 0.9798], ["Hf", 0.9795, 0.1509, 0.1069], ["O", 0.8241, 0.4982, 0.3077], ["O", 0.4538, 0.3067, 0.5927], ["N", 0.693, 0.3156, 0.2094], ["O", 0.1849, 0.5399, 0.9848], ["Si", 0.1452, 0.9949, 0.6527], ["Si", 0.1288, 0.8805, 0.0349], ["Si", 0.7503, 0.3793, 0.3232], ["O", 0.881, 0.6472, 0.7623], ["O", 0.962, 0.4308, 0.8069], ["O", 0.7402, 0.7953, 0.3676], ["O", 0.8315, 0.3006, 0.4052], ["O", 0.3679, 0.9129, 0.4686], ["O", 0.0338, 0.0422, 0.713], ["Si", 0.8924, 0.5309, 0.8512], ["O", 0.6015, 0.1735, 0.3958], ["Hf", 0.7117, 0.6401, 0.7026], ["O", 0.0678, 0.8968, 0.9068], ["O", 0.8894, 0.7461, 0.551], ["O", 0.6236, 0.9972, 0.2832], ["N", 0.0436, 0.0594, 0.3455], ["O", 0.9714, 0.1201, 0.9441], ["Si", 0.6638, 0.0491, 0.4085], ["Hf", 0.4208, 0.0419, 0.8007], ["N", 0.3978, 0.5109, 0.1505], ["Si", 0.9677, 0.3163, 0.4159], ["Si", 0.6338, 0.4364, 0.8999], ["Hf", 0.2049, 0.5891, 0.1475], ["O", 0.859, 0.1024, 0.2179], ["O", 0.6494, 0.413, 0.4267], ["O", 0.1311, 0.6893, 0.8145], ["Si", 0.8546, 0.7799, 0.2878], ["Si", 0.6683, 0.9945, 0.0053], ["O", 0.424, 0.4767, 0.4143], ["Si", 0.7647, 0.3463, 0.0847], ["O", 0.0175, 0.2192, 0.4996], ["N", 0.8059, 0.0322, 0.4366], ["O", 0.6533, 0.7349, 0.8265], ["Si", 0.1208, 0.9719, 0.2558], ["Hf", 0.608, 0.8155, 0.2432], ["O", 0.1262, 0.8526, 0.6452], ["O", 0.3726, 0.7449, 0.6463], ["Hf", 0.2684, 0.8032, 0.7564], ["O", 0.959, 0.6036, 0.9609], ["O", 0.7429, 0.5121, 0.8423], ["O", 0.622, 0.8834, 0.0844], ["Hf", 0.4396, 0.6042, 0.3137], ["Hf", 0.4357, 0.8773, 0.0297], ["Si", 0.1, 0.6419, 0.9473], ["Hf", 0.667, 0.8941, 0.7864], ["Hf", 0.7799, 0.8803, 0.5332], ["Hf", 0.4872, 0.8347, 0.5546], ["O", 0.1763, 0.0616, 0.537], ["O", 0.6029, 0.5346, 0.6247], ["O", 0.8044, 0.7327, 0.1687], ["O", 0.5507, 0.9805, 0.9164], ["Hf", 0.9313, 0.5793, 0.4643], ["O", 0.9415, 0.68, 0.3249], ["N", 0.1289, 0.7351, 0.0567], ["Si", 0.5445, 0.2945, 0.6976], ["O", 0.2374, 0.3951, 0.2302], ["N", 0.4482, 0.2843, 0.2623], ["O", 0.0642, 0.6156, 0.5666], ["O", 0.2046, 0.2237, 0.3755], ["Hf", 0.4898, 0.3237, 0.4265], ["O", 0.3464, 0.2824, 0.0649], ["O", 0.1469, 0.2058, 0.1482], ["O", 0.6587, 0.7746, 0.6069], ["O", 0.6693, 0.3199, 0.6301], ["Si", 0.1142, 0.1386, 0.4429], ["O", 0.0553, 0.5351, 0.1891], ["O", 0.3229, 0.101, 0.9203], ["Si", 0.9003, 0.0323, 0.3274], ["O", 0.4515, 0.064, 0.1239], ["O", 0.2921, 0.6788, 0.2852], ["O", 0.0195, 0.3042, 0.2852], ["O", 0.6817, 0.3308, 0.9729], ["O", 0.3759, 0.8638, 0.865], ["N", 0.0672, 0.9794, 0.1219]]}, "structure_after_r2scan": {"lattice_angstrom": [[11.585, -0.218, -0.088], [-0.218, 11.745, 0.022], [-0.088, 0.022, 11.835]], "sites_fractional": [["O", 0.9164, 0.8997, 0.2926], ["O", 0.7964, 0.4805, 0.0798], ["O", 0.2625, 0.0153, 0.2542], ["O", 0.6718, 0.1129, 0.0738], ["O", 0.1441, 0.8469, 0.3128], ["Hf", 0.3146, 0.8565, 0.3202], ["O", 0.2654, 0.9197, 0.0482], ["O", 0.8166, 0.9225, 0.6973], ["O", 0.8053, 0.5139, 0.5616], ["Si", 0.3703, 0.364, 0.1671], ["N", 0.7737, 0.9646, 0.9147], ["Hf", 0.8975, 0.5844, 0.1613], ["O", 0.5678, 0.648, 0.1895], ["O", 0.6165, 0.9594, 0.5023], ["Si", 0.6851, 0.4389, 0.5627], ["O", 0.5196, 0.9339, 0.6983], ["Hf", 0.2965, 0.1144, 0.0812], ["Si", 0.4935, 0.5957, 0.0743], ["Hf", 0.0095, 0.724, 0.6728], ["Si", 0.1585, 0.2844, 0.2623], ["Hf", 0.9411, 0.9976, 0.849], ["O", 0.5245, 0.1717, 0.752], ["O", 0.5445, 0.3894, 0.8014], ["Hf", 0.5755, 0.1593, 0.2065], ["O", 0.4341, 0.7069, 0.0233], ["O", 0.0189, 0.4416, 0.4492], ["O", 0.504, 0.7462, 0.3914], ["O", 0.883, 0.2818, 0.072], ["O", 0.2744, 0.982, 0.7178], ["O", 0.4413, 0.8482, 0.2047], ["O", 0.5623, 0.5267, 0.9814], ["Hf", 0.9792, 0.1511, 0.105], ["O", 0.8232, 0.4991, 0.3082], ["O", 0.456, 0.3041, 0.5905], ["N", 0.6949, 0.3129, 0.2098], ["O", 0.1789, 0.5434, 0.9825], ["Si", 0.1495, 0.9969, 0.6532], ["Si", 0.1242, 0.88, 0.0382], ["Si", 0.751, 0.3773, 0.3246], ["O", 0.8757, 0.6483, 0.7608], ["O", 0.955, 0.4349, 0.8079], ["O", 0.739, 0.793, 0.3691], ["O", 0.8345, 0.3012, 0.4055], ["O", 0.3656, 0.9108, 0.4677], ["O", 0.0402, 0.0427, 0.7142], ["Si", 0.8865, 0.5333, 0.8509], ["O", 0.5991, 0.1711, 0.3949], ["Hf", 0.7052, 0.6404, 0.702], ["O", 0.0606, 0.8961, 0.9117], ["O", 0.8881, 0.7483, 0.5496], ["O", 0.6251, 0.9972, 0.2846], ["N", 0.0499, 0.0584, 0.3491], ["O", 0.9799, 0.1213, 0.9438], ["Si", 0.6653, 0.0507, 0.4095], ["Hf", 0.4246, 0.0425, 0.8035], ["N", 0.3973, 0.5104, 0.1485], ["Si", 0.9729, 0.3179, 0.4148], ["Si", 0.6278, 0.437, 0.9031], ["Hf", 0.2045, 0.5841, 0.1444], ["O", 0.8623, 0.0996, 0.2189], ["O", 0.6488, 0.4049, 0.4266], ["O", 0.1272, 0.6945, 0.8163], ["Si", 0.854, 0.7789, 0.2912], ["Si", 0.6714, 0.9963, 0.0059], ["O", 0.4261, 0.4707, 0.4072], ["Si", 0.7639, 0.3436, 0.0851], ["O", 0.024, 0.2224, 0.4984], ["N", 0.8087, 0.0339, 0.4372], ["O", 0.6485, 0.7343, 0.8227], ["Si", 0.1229, 0.9717, 0.2579], ["Hf", 0.6085, 0.8185, 0.2426], ["O", 0.1253, 0.8556, 0.6425], ["O", 0.3707, 0.7441, 0.6466], ["Hf", 0.2685, 0.8025, 0.7541], ["O", 0.953, 0.6077, 0.9595], ["O", 0.7372, 0.5142, 0.8453], ["O", 0.6237, 0.8854, 0.0852], ["Hf", 0.4385, 0.6026, 0.3123], ["Hf", 0.4339, 0.8791, 0.0302], ["Si", 0.0958, 0.6457, 0.9473], ["Hf", 0.6668, 0.8945, 0.7868], ["Hf", 0.7804, 0.8807, 0.534], ["Hf", 0.4854, 0.8359, 0.5542], ["O", 0.1827, 0.0686, 0.5414], ["O", 0.6014, 0.531, 0.6167], ["O", 0.8035, 0.7339, 0.1712], ["O", 0.5524, 0.981, 0.9173], ["Hf", 0.9347, 0.5788, 0.4638], ["O", 0.9427, 0.6822, 0.3268], ["N", 0.1252, 0.7347, 0.059], ["Si", 0.5451, 0.2961, 0.6976], ["O", 0.2391, 0.3939, 0.2271], ["N", 0.4472, 0.2793, 0.2566], ["O", 0.0627, 0.6172, 0.574], ["O", 0.2129, 0.2269, 0.3775], ["Hf", 0.4827, 0.3172, 0.4229], ["O", 0.3445, 0.283, 0.0602], ["O", 0.1489, 0.2022, 0.1518], ["O", 0.6554, 0.7736, 0.6047], ["O", 0.6731, 0.3225, 0.6361], ["Si", 0.1198, 0.1416, 0.4456], ["O", 0.0528, 0.5326, 0.1908], ["O", 0.3256, 0.0983, 0.9198], ["Si", 0.9032, 0.0326, 0.3293], ["O", 0.4516, 0.0618, 0.1191], ["O", 0.2899, 0.6741, 0.2818], ["O", 0.0231, 0.3012, 0.2862], ["O", 0.6739, 0.3317, 0.976], ["O", 0.3746, 0.8619, 0.8662], ["N", 0.0677, 0.9795, 0.1243]]}, "run_times": ["r²SCAN and HSE06 on the channel's crystal in our DFT code (8 atoms): 8 s on 16 vCPUs (Intel Xeon).", "melt, quench and vibrations of the glass with PET-MAD, 6 runs (110 atoms): 925 to 1,493 s each on 4 vCPUs (Intel Xeon).", "r²SCAN relaxation of the glass in our DFT code, 6 runs (110 atoms): 160 to 501 s each on 16 vCPUs (AMD EPYC).", "levels of the glass in our DFT code, once with HSE06 and twice with dielectric-dependent PBE0, 6 runs (110 atoms): 530 to 707 s each on 16 vCPUs (AMD EPYC, Intel Xeon).", "melt and quench of the insulator on the channel with PET-MAD, 10 runs (284 atoms): 623 to 2,651 s each on 16 vCPUs (AMD EPYC, Intel Xeon).", "r²SCAN relaxation of the stack in our DFT code, 10 runs (380 atoms): 234 to 429 s each on 16 vCPUs (AMD EPYC, Intel Xeon)."]}